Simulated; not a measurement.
{"formula": "FeInGaO4", "space_group": "Imma", "property": "band gap", "method": {"name": "HSE06, without phonons or spin–orbit coupling", "program": "dft", "known_error": "In our tests on 44 magnetic insulators of 3d metals, HSE06 missed the measured gap, mostly an edge of absorption, by 0.7 eV on average, and was usually too wide."}, "notes": ["Whether the gap is direct is judged in the zone of the magnetic cell, which is twice as large as the crystal's primitive cell and folds its bands.", "HSE06 with spin–orbit coupling isn't set up here for magnets.", "Spin–orbit coupling, which is left out, may change this gap.", "The remaining notes are on the crystal's structure and ground state.", "r²SCAN+U can choose the wrong magnetic order, or give one to a crystal that really has none."], "caution": "The crystal's structure or ground state is in some doubt; see the notes after the results.", "structure": {"cell": {"a": 5.993, "b": 6.245, "c": 8.646}, "sites": [["Fe", "4c", 0.25, 0.25, 0.25], ["In", "4a", 0, 0, 0], ["Ga", "4e", 0, 0.25, 0.6308], ["O", "8h", 0, 0.0017, 0.2508], ["O", "8i", 0.2499, 0.25, 0.4988]], "relaxed_in": "r²SCAN+U (U = 2.5 eV on Fe)", "starting_structure": "a calculated one from the Alexandria database"}, "values": {"band_gap_eV": 1.24, "gap_type": "direct", "least_direct_gap_eV": 1.24, "band_gap_with_spin_orbit_eV": null, "sizes_of_the_largest_moments_within_atomic_spheres_μB": {"Fe": 3.51}}, "ground_state": {"method": "r²SCAN+U", "program": "dft", "energy_above_hull_meV_per_atom": 25, "band_gap_eV": 0.76, "magnetic_order": "antiferromagnetic"}, "notes_on_the_results": {"notes": ["The remaining notes are on the crystal's structure and ground state.", "The lowest calculated mixture of competing phases rests on the fitted energy of Fe, with which that metal's compounds are usually off by 0.1 eV for each of its atoms, and seldom by over 0.3. Alloys and other metal-rich compounds of Fe are left out in r²SCAN+U, and one of them might lower the mixture."]}, "run_times": {"this_property": ["HSE06 single point with band energies, 2 runs (28 atoms, 24 k-points, bands at 4 k-points, spin-polarised): 65 to 73 s each on 16 vCPUs (AMD EPYC).", "PBEsol+U single point, 2 runs (28 atoms, 8 k-points, spin-polarised): 10 to 12 s each on 4 vCPUs (AMD EPYC).", "PBEsol+U search for the lowest filling of the orbitals (28 atoms, 8 k-points, spin-polarised, light settings): 65 s on 4 vCPUs (AMD EPYC).", "Together these used 43 vCPU-minutes."]}}